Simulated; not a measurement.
{"formula": "Cu3(TeO3)2F2", "space_group": "C2/m", "property": "refractive index and optical absorption", "method": {"name": "r²SCAN+rVV10 by independent particles, moved to HSE06's gap, without excitons, local fields, phonons or spin–orbit coupling", "program": "dft", "known_error": "We have no test on magnets, and in our tests on 54 other crystals with direct gaps over 1.2 eV, it missed the refractive index measured below the gap by 3% on average."}, "notes": ["The onsets share the error of HSE06's gap. In our tests on nine magnetic oxides of copper, HSE06's gap was always wider than the measured one, by 1.4 eV on average.", "The remaining notes are on the crystal's structure and ground state.", "r²SCAN binds monovalent Cu in oxides too weakly against divalent Cu and the metal, by about 0.1 eV for each Cu atom in our test against measurement. So it makes Cu₂O unstable against CuO and Cu, though the real one is stable.", "Without a U, the gap in r²SCAN+rVV10 of a compound with moments on an open d shell can be several times too narrow.", "r²SCAN+rVV10 can choose the wrong magnetic order, or give one to a crystal that really has none."], "caution": "Some of these results are doubtful; see the notes after them.", "structure": {"cell": {"a": 9.394, "b": 6.219, "c": 6.619, "beta": 105.11}, "sites": [["Cu", "2a", 0, 0, 0], ["Cu", "4i", 0.3989, 0, 0.1588], ["Te", "4i", 0.1764, 0, 0.6824], ["O", "4i", 0.3661, 0, 0.8503], ["O", "8j", 0.0889, 0.1957, 0.8403], ["F", "4i", 0.3215, 0, 0.3977]], "relaxed_in": "r²SCAN+rVV10", "starting_structure": "a calculated one from the Open Quantum Materials Database"}, "values": {"refractive_index_at_long_wavelengths": 2.01, "electronic_permittivity": 4.05, "refractive_index_at_589_nm": 2.11, "refractive_index_at_589_nm_by_polarisation": {"at 45° from c": 1.94, "along b": 2.18, "at 30° from a": 2.19}, "birefringence_at_long_wavelengths": 0.201, "birefringence_at_589_nm": 0.248, "abbe_number": 12, "onset_of_direct_absorption_at_1_per_μm_eV": 3.21, "onset_above_band_gap_eV": 0.07, "onset_of_direct_absorption_at_10_per_μm_eV": 3.33, "direct_absorption_at_589_nm_per_μm": 0, "efficiency_of_an_ideal_solar_cell_0.5_μm_thick_by_direct_absorption_percent": 2.6}, "ground_state": {"method": "r²SCAN+rVV10", "program": "dft", "energy_above_hull_meV_per_atom": 88, "magnetic_order": "antiferromagnetic"}, "notes_on_the_results": {"notes": ["Every transition is moved up by 1.97 eV, which makes the least direct gap 3.21 eV, as in HSE06. The band gap in HSE06 is 3.15 eV, and without phonons nothing is absorbed between the two.", "The transition across r²SCAN+rVV10's least direct gap is weak: its Kane energy 2|p|²/m is 0.21 eV, as a mean over polarisations. The first transition at that point whose mean Kane energy is 1 eV or more lies 2.90 eV higher.", "Some polarisation reaches 1 per μm at 3.21 eV, and at 3.38 eV all of them do, a spread of 0.17 eV. The first polarisation lies at 27° from a and the last at 52° from a, 78° apart.", "Up to 10 eV, the mean ε₂, smoothed by 0.1 eV, has peaks of 3.9 at 3.8 eV, 3.9 at 6.1 eV and 3.4 at 9.2 eV.", "Sunlight (AM1.5G) offers 1.2 mA/cm² above the band gap of 3.15 eV, of which a film 500 nm thick on a mirror, with no reflection at its front, absorbs 1.0 by direct transitions. With only the radiative loss of a perfect absorber with that gap, a film's efficiency would be 2.6%. That is as uncertain as the absorption near the edge.", "The shift exceeds the gap that it corrects, so the strength of the absorption near the edge is uncertain. Where that absorption is strong, the index is uncertain too, even at long wavelengths. In a magnet one shift for all transitions is crude, and those within an ion's own shell, which colour many such crystals, are missing. Local fields would lower the index and the absorption most for light polarised perpendicular to its layers. In our tests on four layered semiconductors, that index less the one within the layers was 0.2 to 0.6 too high, so a large birefringence may be half the real one, and a small one many times too small or of the wrong sign. If p, d or f levels of Te form a band edge, spin–orbit coupling mixes them, which can brighten a weak or forbidden transition, though not one that parity forbids, and can shrink the spread between polarisations."]}, "run_times": {"this_property": ["HSE06 single point with band energies (26 atoms, 24 k-points, bands at 5 k-points, spin-polarised): 51 s on 16 vCPUs (AMD EPYC).", "r²SCAN+rVV10 single point with independent-particle optics (26 atoms, 96 k-points, 219 bands, k·p interpolation between the k-points, spin-polarised): 1.8 min on 16 vCPUs (AMD EPYC).", "r²SCAN+rVV10 single point with independent-particle optics (26 atoms, 96 k-points, 1 k-point for the optics, 34 empty bands, spin-polarised): 46 s on 16 vCPUs (AMD EPYC).", "Together these used 55 vCPU-minutes."]}}